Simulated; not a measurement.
{"formula": "La2YP2", "space_group": "P4/mbm", "property": "relaxed structure and formation energy", "method": {"name": "r²SCAN+rVV10", "program": "dft"}, "notes": ["A learned potential took the relaxation's first steps, and DFT finished it. No distortion of lower symmetry was looked for, except any that an order of spins or orbitals brings, so the crystal may be unstable against one.", "The hull is built from a list of measured and predicted phases of these elements, in the same method. Most of those were relaxed by a learned potential and then loosely by DFT, which in a few left the potential's cell as it was.", "In our tests the cohesive energies of 22 transition metals missed by 0.4 eV per atom on average, and a compound carries its elements' errors in proportion.", "The states at the Fermi level are averaged over about 0.1 eV.", "Our list of phases has no other structure of this formula, so none was compared."], "caution": "Some of these results are doubtful; see the notes after them.", "values": {"formation_energy_eV_per_atom": -1.443, "energy_above_hull_meV_per_atom": 43, "cohesive_energy_eV_per_atom": 5.42, "band_gap_eV": 0.0, "states_at_fermi_level_per_eV_per_atom": 0.81, "unenhanced_sommerfeld_coefficient_mJ_per_K2_per_mol_of_atoms": 1.9, "density_g_per_cm3": 5.59, "volume_Å3_per_atom": 25.46, "magnetic_order": "ferromagnetic", "kind_of_order_is_decided_in_this_method": false, "net_moment_μB_per_formula_unit": 0.47, "dimensions_of_bonding": 3, "is_polar": false, "nearest_neighbours_Å": {"La–P": 2.95, "Y–P": 2.95}, "neighbours": {"La": "6 P (2 at 2.95 and 4 at 3.19 Å), 1 La at 3.29 Å and 4 Y at 3.64 Å [LaP₆ trigonal prism]", "Y": "4 P at 2.95 Å and 8 La at 3.64 Å", "P": "2 Y at 2.95 Å and 6 La (2 at 2.95 and 4 at 3.19 Å)"}, "lowest_mixture_of_other_formulas": [{"formula": "La6P5", "space_group": "C2/m", "share_of_atoms": 0.44, "formation_energy_eV_per_atom": -1.663, "structure_is_from": "Alexandria"}, {"formula": "YP", "space_group": "Fm-3m", "share_of_atoms": 0.4, "formation_energy_eV_per_atom": -1.885, "structure_is_from": "the Materials Project"}, {"formula": "La", "share_of_atoms": 0.16}], "energy_above_that_mixture_meV_per_atom": 43}, "structure": {"cell": {"a": 7.87, "c": 4.112}, "sites": [["La", "4g", 0.1478, 0.6478, 0], ["Y", "2b", 0, 0, 0.5], ["P", "4h", 0.3381, 0.8381, 0.5]], "relaxed_in": "r²SCAN+rVV10", "before_relaxation": {"source": "a calculated one from the Alexandria database", "space_group": "P4/mbm", "cell": {"a": 7.886, "c": 4.104}, "sites": [["La", "4g", 0.1489, 0.6489, 0], ["Y", "2b", 0, 0, 0.5], ["P", "4h", 0.34, 0.84, 0.5]]}}, "notes_on_the_results": {"notes": ["Through its 6 P, La shares faces with 3 La, edges with 6 La and 4 Y, and corners with 8 La (La–P–La 149°) and 4 Y. Through its 4 P, Y shares edges with 8 La, and corners with 8 La and 4 Y (Y–P–Y 141°).", "The formation energy is relative to double hcp La, hcp Y (ferromagnetic in r²SCAN+rVV10, unlike the real metal; the moments lower that metal by about 40 meV per Y atom) and black P (measured enthalpies usually start from red P or else from white P, which lies higher).", "The magnetic order is undecided, since the lowest states are too close to rank with confidence. DFT often gives a metal weak moments that the real one lacks, so this one's may not be real."], "on_the_method": {"known_error": "On compounds with a large volume per atom in our tests, it missed measured formation enthalpies by 0.06 eV per atom and volumes by 1.7% on average. Its competing phases and elements may have used any of our builds. Put on one zero, their energies agreed within 0.13 meV per atom in nine of ten, but about one magnetic run in fifty ended in another state."}}, "run_times": {"relaxation_and_ground_state": ["The learned potential PET-MAD, first guess at the structure, which DFT may not use (10 atoms): 12 s on 4 vCPUs (Intel Xeon).", "r²SCAN+rVV10 single point, 6 runs (10 atoms): from 12 s (180 k-points, light settings) to 24 s (192 k-points, spin-polarised, light settings) on 4 vCPUs (AMD EPYC), summing to 96 s.", "r²SCAN+rVV10 single point, 5 runs (spin-polarised): from 6 s (10 atoms, 180 k-points, light settings) to 16 s (20 atoms, 90 k-points, light settings) on 16 vCPUs (AMD EPYC), summing to 63 s.", "r²SCAN+rVV10 relaxation (10 atoms, 160 k-points, spin-polarised, 6 steps): 18 s on 16 vCPUs (AMD EPYC).", "r²SCAN+rVV10 single point with band energies (10 atoms, 350 k-points, bands at 108 k-points, spin-polarised): 13 s on 16 vCPUs (AMD EPYC).", "Together these used 32 vCPU-minutes."]}}